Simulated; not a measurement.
{"formula": "SmRuAsO", "space_group": "P4/nmm", "property": "shifts of the vibrations at Γ with pressure", "method": {"name": "harmonic modes at Γ, from force constants by perturbation theory in r²SCAN, in cells with 2% less and more volume, with the shape and atoms relaxed", "program": "Our DFT code, with our own scripts for the modes and their slopes", "known_error": "In our only test on a metal, Sb, the slope was nearly twice the measured one, while in 14 insulators without moments, half of 62 measured slopes, all under 10 cm⁻¹ per GPa, were met within 0.4."}, "notes": ["A Grüneisen parameter is −d ln ν/d ln V, and a slope is that times the frequency over the bulk modulus, both at zero pressure and 0 K.", "In our tests, two codes' Grüneisen parameters differed by up to 0.15 for lines above 170 cm⁻¹, and mostly by up to 0.4 for those from 90 to 150, and none under 90 was compared. For a line near 90 cm⁻¹ that pressure softens fast, they were −5.9 and −4.4.", "In our tests on 20 non-magnetic metals in r²SCAN, 1.5 times the k-points along each axis changed the highest line's Grüneisen parameter by 3% or less in 18, and by 10 and 14% in the other two.", "The k-points can move a metal's low modes far: in our tests a denser mesh raised one by half in one metal, and made a large imaginary one real in another.", "Our tests of these vibrations against measurement had no crystal with a partly filled 4f shell in the core.", "The remaining notes are on the crystal's structure and ground state.", "Sm is calculated as trivalent, with its 4f electrons held in the core, so their moment and levels are left out. Its PAW file is pslibrary's, regenerated with an added f projector that was set by agreement with VASP."], "caution": "Some of these results are doubtful; see the notes after them.", "structure": {"origin_choice": 2, "cell": {"a": 4.062, "c": 8.245}, "sites": [["Sm", "2c", 0.25, 0.25, 0.3654], ["Ru", "2a", 0.75, 0.25, 0], ["As", "2c", 0.25, 0.25, 0.8412], ["O", "2b", 0.75, 0.25, 0.5]], "relaxed_in": "r²SCAN", "starting_structure": "a calculated one from the Materials Project"}, "values": {"highest_mode_slope_cm-1_per_GPa": 3.9, "highest_mode_gruneisen_parameter": 0.87, "least_gruneisen_parameter_of_modes_from_50_cm-1": 0.6, "modes": [{"frequency_cm-1": 57, "symmetry": "Eu", "allowed_in": "infrared", "gruneisen_parameter": 5.2, "slope_cm-1_per_GPa": 2.8, "kinetic_energy_and_motion": "Sm 48%, Ru 32%, As 17%"}, {"frequency_cm-1": 91, "symmetry": "A2u", "allowed_in": "infrared", "gruneisen_parameter": 3.5, "slope_cm-1_per_GPa": 3.0, "kinetic_energy_and_motion": "Sm 51%, Ru 28%, As 20%"}, {"frequency_cm-1": 121, "symmetry": "Eg", "allowed_in": "Raman", "gruneisen_parameter": 1.1, "slope_cm-1_per_GPa": 1.3, "kinetic_energy_and_motion": "Sm 98%"}, {"frequency_cm-1": 147, "symmetry": "Eg", "allowed_in": "Raman", "gruneisen_parameter": 0.8, "slope_cm-1_per_GPa": 1.1, "kinetic_energy_and_motion": "As 61%, Ru 38%"}, {"frequency_cm-1": 177, "symmetry": "A1g", "allowed_in": "Raman", "gruneisen_parameter": 0.74, "slope_cm-1_per_GPa": 1.2, "kinetic_energy_and_motion": "Sm 99%"}, {"frequency_cm-1": 178, "symmetry": "B1g", "allowed_in": "Raman", "gruneisen_parameter": 1.12, "slope_cm-1_per_GPa": 1.9, "kinetic_energy_and_motion": "Ru 100%"}, {"frequency_cm-1": 237, "symmetry": "A1g", "allowed_in": "Raman", "gruneisen_parameter": 0.76, "slope_cm-1_per_GPa": 1.7, "kinetic_energy_and_motion": "As 99%; stretches Ru–As"}, {"frequency_cm-1": 258, "symmetry": "Eu", "allowed_in": "infrared", "gruneisen_parameter": 0.93, "slope_cm-1_per_GPa": 2.2, "kinetic_energy_and_motion": "As 61%, Ru 39%; stretches Ru–As"}, {"frequency_cm-1": 268, "symmetry": "A2u", "allowed_in": "infrared", "gruneisen_parameter": 0.89, "slope_cm-1_per_GPa": 2.2, "kinetic_energy_and_motion": "As 57%, Ru 43%; stretches Ru–As"}, {"frequency_cm-1": 280, "symmetry": "Eg", "allowed_in": "Raman", "gruneisen_parameter": 1.02, "slope_cm-1_per_GPa": 2.7, "kinetic_energy_and_motion": "Ru 61%, As 39%; stretches Ru–As"}, {"frequency_cm-1": 352, "symmetry": "Eu", "allowed_in": "infrared", "gruneisen_parameter": 1.45, "slope_cm-1_per_GPa": 4.8, "kinetic_energy_and_motion": "O 92%; stretches Sm–O"}, {"frequency_cm-1": 358, "symmetry": "B1g", "allowed_in": "Raman", "gruneisen_parameter": 1.02, "slope_cm-1_per_GPa": 3.4, "kinetic_energy_and_motion": "O 100%; stretches Sm–O"}, {"frequency_cm-1": 428, "symmetry": "A2u", "allowed_in": "infrared", "gruneisen_parameter": 0.6, "slope_cm-1_per_GPa": 2.4, "kinetic_energy_and_motion": "O 94%; stretches Sm–O"}, {"frequency_cm-1": 479, "symmetry": "Eg", "allowed_in": "Raman", "gruneisen_parameter": 0.87, "slope_cm-1_per_GPa": 3.9, "kinetic_energy_and_motion": "O 99%; stretches Sm–O"}], "bulk_modulus_GPa": 107, "percent_change_of_axes_for_1_percent_of_volume": {"a": 0.19, "c": 0.62}}, "ground_state": {"method": "r²SCAN", "program": "our DFT code", "energy_above_hull_meV_per_atom": 0, "magnetic_order_without_4f_moments": "none"}, "notes_on_the_results": {"notes": ["If it's really a metal, free electrons largely hide the infrared lines.", "A separate calculation of its harmonic spectrum, by frozen waves, found no imaginary mode at its own wavevectors."]}, "run_times": {"this_property": ["Our DFT code, r²SCAN relaxation in a fixed cell, 5 runs (8 atoms, 648 k-points): from 5 s (1 step) to 20 s (3 steps) on 16 vCPUs, summing to 65 s.", "Our DFT code, r²SCAN DFPT Γ-point phonons with their ground state, 3 runs (8 atoms, 648 k-points): 6.0 to 13 min each on 16 vCPUs (Intel Xeon), summing to 32 min.", "Together these used 8.7 vCPU-hours."]}}